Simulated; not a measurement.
{"formula": "Zr3NbRu2", "space_group": "P4/mmm", "property": "optical response and colour of a metal", "method": {"name": "r²SCAN", "program": "dft", "known_error": "In our tests on 21 metals, its reflectance near 633 nm missed the measured one by 4 percentage points in the median, but by 19 to 28 in copper, TiN and AuAl₂, and in an earlier test by 38 in VN."}, "notes": ["The spectrum is that of independent particles, without local fields or spin–orbit coupling. The free electrons' damping isn't calculated, but taken as 0.1 eV. The transitions between bands are smeared by 0.1 eV, and their lifetimes, which would smooth peaks and dips, are left out.", "A reflectance is a flat surface's at normal incidence, and the colour is that of its mirror reflection in daylight. They and ε are means over polarisations. The film is free-standing and has that mean ε, and the sunlight is AM1.5G. The sphere is far smaller than the wavelength, and a value for a range is a mean over photon energy.", "The lowest plasmon is taken as the first energy at which ε₁ rises through zero with an ε₂ under 2, or under 5 if that zero is sharp. The strongest peak of energy loss can lie far higher. Over 8 eV ε₁ often grazes zero, so the plasmon can be many eV wide, and another zero could have counted. Its energy hasn't been tested against measurement."], "structure": {"cell": {"a": 3.265, "c": 10.307}, "sites": [["Zr", "1a", 0, 0, 0], ["Zr", "2g", 0, 0, 0.3162], ["Nb", "1d", 0.5, 0.5, 0.5], ["Ru", "2h", 0.5, 0.5, 0.1574]], "relaxed_in": "r²SCAN", "starting_structure": "a calculated one from the Alexandria database"}, "values": {"unscreened_plasma_energy_of_free_electrons_eV": 5.06, "least_unscreened_plasma_energy_over_polarisations_eV": 4.0, "polarisation_of_plasmon_and_onset": "across c", "lowest_plasmon_eV": 11.3, "interband_onset_eV": null, "reflectance_percent": {"450 nm": 52, "550 nm": 55, "633 nm": 60, "650 nm": 60}, "permittivity_at_633_nm": {"ε1": -2.3, "ε2": 26}, "interband_ε2": {"0.5 eV": 69, "0.75 eV": 42, "1 eV": 38, "1.25 eV": 37, "1.5 eV": 27, "2 eV": 25, "3 eV": 19, "5 eV": 14}, "plasmonic_quality_−ε1/ε2_at_633_nm": 0.09, "colour_CIELAB": {"L*": 79, "a*": 4, "b*": 3, "C*": 5}, "sunlight_absorbed_by_an_opaque_piece_percent": 39, "daylight_through_a_10_nm_film_percent": 21, "width_of_hyperbolic_range_eV": 0.0, "absorption_of_a_small_sphere_in_water_um2_per_um3": {"400 to 700 nm": 12, "700 to 1350 nm": 4.2}, "mean_interband_ε2_from_800_to_2500_nm": 40}, "ground_state": {"method": "r²SCAN", "program": "dft", "energy_above_hull_meV_per_atom": 48, "magnetic_order": "none"}, "notes_on_the_results": {"notes": ["The free electrons' plasma energy is 5.06 eV (5.5 across c and 4.0 along c). The plasmon is given for light polarised across c, where the crystal conducts best. That polarisation's ε₁ first rises through zero at 2.33 eV, but with an ε₂ of 16 that is too damped to count as a plasmon. The lowest zero that is sharp, or has little loss, is the plasmon at 11.30 eV.", "For light polarised across c, the ε₂ of the transitions between bands is already over 1 at 0.3 eV, the lowest energy that is looked at, so no onset is given. A clear window, in which it stays under 1 just above the plasmon, is looked for only where the plasmon lies under 5 eV.", "At 633 nm, by axis, ε is −4.2 + 22i across c and 1.5 + 35i along c. Depending on the polarisation, it reflects 59% across c and 61% along c, a contrast of 3 points by the unrounded values.", "The absorption of a small sphere of it in water has no strong, clear peak between 0.5 and 5 eV, but rises to 37 μm² per μm³ by 5 eV. The sphere's plasmon needs ε₁ near −3.5 and a small ε₂.", "From 0.88 eV to 2.01 eV, ε₁ is negative for one polarisation and positive for another, and that is the widest of several such stretches. But to count as hyperbolic it has to be larger in size than ε₂ in both, and no such range is 0.05 eV wide. Within that stretch it comes nearest at 1.26 eV, where ε is −17 + 39i across c and 11 + 33i along c."]}, "run_times": {"this_property": ["r²SCAN single point with independent-particle optics (6 atoms, 588 k-points, 147-point k-mesh for the optics, 105 bands, k·p interpolation between the k-points): 60 s on 4 vCPUs (AMD EPYC)."]}}